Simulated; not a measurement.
{"formula": "Y6Ge2Se3S", "space_group": "C2/m", "property": "Bader charges", "method": {"name": "r²SCAN, with Bader's analysis of the density", "program": "our DFT code", "known_error": "In our tests on over 100 crystals, our DFT code's and VASP's mean charges of an element differed by 0.01 e in the median, and by about 0.3 e at most, in perchlorates, where our DFT code's match a calculation with all the electrons."}, "notes": ["A Bader charge is not an oxidation state: in a salt it's usually smaller, and in an alloy it also counts how the atoms share the space.", "Our own script averages the atoms' charges, and gives any maximum of the density on a bond between two like atoms of a non-metal or metalloid to those atoms.", "Electrons between the atoms, as in an electride, count as an atom's unless the density has a maximum there."], "structure": {"cell": {"a": 17.856, "b": 4.086, "c": 8.196, "beta": 103.72}, "sites": [["Y", "4i", 0.1643, 0, 0.5926], ["Y", "4i", 0.1693, 0, 0.0752], ["Y", "4i", 0.4952, 0, 0.2561], ["Ge", "4i", 0.3344, 0, 0.1696], ["Se", "2a", 0, 0, 0], ["Se", "4i", 0.3353, 0, 0.6654], ["S", "2c", 0, 0, 0.5]], "relaxed_in": "r²SCAN", "starting_structure": "a calculated one from the Alexandria database"}, "values": {"mean_charges_e": {"Y": 1.75, "Ge": -2.14, "Se": -1.53, "S": -1.64}, "mean_basin_volumes_Å3": {"Y": 16.0, "Ge": 33.8, "Se": 32.6, "S": 28.9}}, "ground_state": {"method": "r²SCAN", "program": "our DFT code", "energy_above_hull_meV_per_atom": 17, "magnetic_order": "none"}, "run_times": {"this_property": ["Our DFT code, r²SCAN single point with Bader charges (12 atoms, 288 k-points): 14 s on 16 vCPUs (AMD EPYC)."]}}